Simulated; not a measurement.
{"formula": "PrBO3", "space_group": "Pnma", "property": "large polarons", "method": {"name": "r²SCAN, by Fröhlich's model and Feynman's solution of it, from the band masses, the Born charges and the vibrations at Γ", "program": "our DFT code", "known_error": "In our tests on six simple semiconductors and halides, the electrons' coupling lay within 20% of the value that follows from measurements in five (listed by Devreese, arXiv:cond-mat/0004497) and was half of it in CuCl (whose measured phonon we took from memory), and holes, edges of d or f bands and compounds of Pb, Bi or Po weren't tested; none of those tests used our PAW files with 4f in the core."}, "notes": ["With 4f held in the core, the band edges are those of the other electrons, and the real crystal may have a 4f level between them.", "Masses are in electron masses, at the polar phonons' energy from each band edge, and α is the Fröhlich coupling. The model leaves out short-range forces, which can trap a carrier whatever its α.", "Here k is in the reciprocal vectors of the cell that is given.", "The remaining notes are on the crystal's structure and ground state.", "Pr is calculated as trivalent, with its 4f electrons held in the core, so their moment and levels are left out. Its PAW file is pslibrary's, regenerated with an added f projector that was set by agreement with VASP.", "Pr's filled 4f level can really lie above the anions' bands, and narrow the gap greatly.", "The gap in r²SCAN is usually too narrow, unless a real 4f level lies inside it."], "caution": "Some of these results are doubtful; see the notes after them.", "structure": {"cell": {"a": 5.799, "b": 5.074, "c": 8.178}, "sites": [["Pr", "4c", 0.2428, 0.25, 0.0846], ["B", "4c", 0.0837, 0.25, 0.7384], ["O", "4c", 0.0992, 0.25, 0.5717], ["O", "8d", 0.0878, 0.0167, 0.8234]], "relaxed_in": "r²SCAN", "starting_structure": "a calculated one from the Materials Project"}, "values": {"electron_frohlich_coupling": 4.6, "electron_polaron_binding_meV": 283, "electron_polaron_mass_m_e": null, "hole_frohlich_coupling": 4.26, "hole_polaron_binding_meV": 254, "hole_polaron_mass_m_e": null, "mean_longitudinal_polar_phonon_meV": 57}, "ground_state": {"method": "r²SCAN", "program": "our DFT code", "energy_above_hull_meV_per_atom": 0, "magnetic_order_without_4f_moments": "none"}, "notes_on_the_results": {"notes": ["ε∞ is 3.56 and ε₀ is 13.0, and 1/ε∞ − 1/ε₀, as a mean over directions, is 0.204. The longitudinal polar modes that screen most lie between 43 and 170 meV. One mean stands for them only roughly.", "Electrons, at a point near k = (0.31, 0, 0): the conductivity mass is 1.7, and α uses ⟨√m⟩² = 2.0. Summed over the polar modes, α is 4.60, and with a mean phonon of 58 meV the length √(ħ/2mω) is 5.7 Å. The polaron is bound by 283 meV, and its mass is 9.7. With the band's anisotropy, the coupling is taken to add to the polaron's mass as α = 5.67 would in a round band. By direction and band, the masses run from about 0.89 to 5.2 or more, so one mass stands for them only roughly. The polaron's mass counts as no value, since at so strong a coupling it rises steeply with any error in α, and the carrier may trap itself.", "Holes, at a point near k = (0.31, 0, 0): the conductivity mass is 1.3, and α uses ⟨√m⟩² = 1.7. Summed over the polar modes, α is 4.26, and with a mean phonon of 56 meV the length √(ħ/2mω) is 6.4 Å. The polaron is bound by 254 meV, and its mass is 7.0. With the band's anisotropy, the coupling is taken to add to the polaron's mass as α = 5.63 would in a round band. By direction and band, the masses run from about 0.77 to 14 or more, so one mass stands for them only roughly. The polaron's mass counts as no value, since at so strong a coupling it rises steeply with any error in α, and the carrier may trap itself.", "The remaining notes are on the crystal's structure and ground state.", "Only estimates put some other structures of this formula higher, so one may still be lower. They rest on stored DFT results in VASP's r²SCAN, shifted by a fit to the scale of our DFT code's r²SCAN. Only the shift depends on structures that a learned potential relaxed."]}, "run_times": {"this_property": ["Our DFT code, r²SCAN DFPT Γ-point phonons, permittivity and Born charges with their ground state (20 atoms, 36 k-points, 144-point k-mesh for the field's response in a reduced basis): 3.3 min on 16 vCPUs (AMD EPYC).", "Our DFT code, r²SCAN single point with band energies (20 atoms, 36 k-points, bands at 98 k-points): 11 s on 16 vCPUs (AMD EPYC).", "Our DFT code, r²SCAN single point with band energies, 3 runs (20 atoms, 36 k-points): from 7 s (bands at 4 k-points) to 9 s (bands at 14 k-points) on 4 vCPUs (AMD EPYC), summing to 25 s.", "Together these used 57 vCPU-minutes."]}}